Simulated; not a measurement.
{"formula": "Pd4AuAl", "space_group": "Cmmm", "property": "Bader charges", "method": {"name": "r²SCAN, with Bader's analysis of the density", "program": "our DFT code", "known_error": "In our tests on over 100 crystals, our DFT code's and VASP's mean charges of an element differed by 0.01 e in the median, and by about 0.3 e at most, in perchlorates, where our DFT code's match a calculation with all the electrons."}, "notes": ["A Bader charge is not an oxidation state: in a salt it's usually smaller, and in an alloy it also counts how the atoms share the space.", "Our own script averages the atoms' charges, and gives any maximum of the density on a bond between two like atoms of a non-metal or metalloid to those atoms.", "Electrons between the atoms, as in an electride, count as an atom's unless the density has a maximum there.", "The values leave out spin–orbit coupling."], "values": {"mean_charges_e": {"Pd": -0.32, "Au": -0.54, "Al": 1.82}, "mean_basin_volumes_Å3": {"Pd": 16.4, "Au": 18.1, "Al": 7.0}}, "structure": {"cell": {"a": 4.053, "b": 11.122, "c": 4.014}, "sites": [["Pd", "4i", 0, 0.3371, 0], ["Pd", "4j", 0, 0.1633, 0.5], ["Au", "2a", 0, 0, 0], ["Al", "2c", 0.5, 0, 0.5]], "relaxed_in": "r²SCAN", "starting_structure": "a calculated one from the Alexandria database"}, "ground_state": {"method": "r²SCAN", "program": "our DFT code", "energy_above_hull_meV_per_atom": 53, "magnetic_order": "none"}, "run_times": {"this_property": ["Our DFT code, r²SCAN single point with Bader charges (6 atoms, 972 k-points): 16 s on 4 vCPUs (Intel Xeon)."]}}